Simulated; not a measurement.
{"formula": "Bi2MnTiO6", "space_group": "R3", "property": "magnetocrystalline anisotropy and orbital moments", "method": {"name": "r²SCAN with spin–orbit coupling, in the projected form, by second variation", "program": "dft", "known_error": "On insulators with first-row d³ or high-spin d⁵ ions in our tests, it missed the measured anisotropy by up to 0.35 meV per magnetic atom. On eight of those in the DFT code, second variation missed by up to 0.13 meV, which was half of that crystal's measured value, and gave the wrong sign for one with a tiny anisotropy. r²SCAN has no unique form for spins that can tilt. On 60 random magnets with small cells, in the DFT code but with older PAW data and coarser k-meshes, the spin–orbit part in its multicollinear form, which we trust less, differed from the projected form's by a median of 21%, and had the other sign for 6. In the projected form, second variation came within 10% of self-consistent runs for 56 of the 58 of those that had both."}, "notes": ["These values belong to the calculated collinear order, which may well not be the real one, and another order would have others.", "The anisotropy is for 0 K, and includes the dipolar energy.", "An element's sites are numbered as they come in the structure.", "The remaining notes are on the crystal's structure and ground state.", "In our tests on oxides, the gap in r²SCAN with a U missed measured ones by 0.5 eV on average, and was about as often too wide as too narrow.", "With spin–orbit coupling a gap in r²SCAN+U is usually too narrow, so it needn't be nearer the real one than the gap without.", "r²SCAN+U can choose the wrong magnetic order, or give one to a crystal that really has none."], "structure": {"cell": {"a": 5.677, "c": 14.164}, "sites": [["Bi", "3a", 0, 0, 0], ["Bi", "3a", 0, 0, 0.496], ["Mn", "3a", 0, 0, 0.7207], ["Ti", "3a", 0, 0, 0.2161], ["O", "9b", -0.0018, 0.5672, 0.9429], ["O", "9b", 0.0985, 0.3733, 0.7811]], "relaxed_in": "r²SCAN+U (U = 1.7 eV on Mn and 1.4 eV on Ti)", "starting_structure": "a calculated one from the Alexandria database"}, "values": {"anisotropy_constant_MJ_per_m3": 0.075, "anisotropy_energy_meV_per_magnetic_atom": 0.061, "easy_axis": "[0.26 1 0]", "hard_axis": "c", "direction_is_clear_of_the_known_error": false}, "ground_state": {"method": "r²SCAN+U", "program": "dft", "energy_above_hull_meV_per_atom": 22, "magnetic_order": "antiferromagnetic"}, "notes_on_the_results": {"notes": ["In the calculated order, spins are opposed in 2/3 of the Mn–Mn pairs at 5.68 Å and in 1/3 at 5.75 Å. The real crystal's pattern can be another.", "Spin–orbit coupling is added to the collinear state by second variation. In r²SCAN the spin moments within atomic spheres are Mn ±4.08, O2 ±0.04 μB. This calculation leaves out the U, so its moments and gap differ from the ground state's. Without spin–orbit coupling, and on a rough k-mesh, the gap is about 1.9 eV.", "The easiest direction comes out as [0.26 1 0]. Spins along [1 0.27 0] cost 0.061 meV per magnetic atom more, and along c, the hardest, 0.132. The barrier between the first two is K = 0.075 MJ/m³. In our tests on insulators semilocal functionals have missed by as much as this K, so which direction is easiest is in some doubt. The order has less symmetry than the crystal, and this is for the domain whose spins are reversed by the shortest step along [110] and kept by that along b.", "In meV per magnetic atom, the energy along [1 0.27 0] less that along [0.26 1 0] is made of +0.0219 from spin–orbit coupling in second variation and +0.0396 from the dipolar fields between the atoms (without a sample's shape). Half the change in each element's spin–orbit energy is Bi +0.0265, Mn −0.0013, Ti +0.0006, O +0.0006. That splits what two elements cause together equally between them, and would add up to the first part if second order were exact.", "Orbital moments projected on orthogonalised (Löwdin) atomic orbitals are all under 0.002 μB.", "The dipolar part is summed over the spin density of the run without spin–orbit coupling. It leaves out each atom's field on itself, taking an atom to be all the points that lie nearest to it.", "In its projected form, r²SCAN sees the spin density only along the direction that is being tested, so a tilt of the spins away from that direction has no exchange field.", "The finest k-mesh has 256 points, with a smearing of 0.05 eV. The directions are compared by their free energies at that smearing. The PAW data and the cutoff, of 594 eV, are the defaults of the DFT code."]}, "run_times": {"this_property": ["r²SCAN single point (20 atoms, 32 k-points, spin-polarised): 34 s on 4 vCPUs (Intel Xeon).", "NumPy and SciPy, dipolar sum over the spin density: 15 s on 4 vCPUs (Intel Xeon).", "r²SCAN single point with force-theorem magnetic anisotropy, continued from the converged state, 2 runs (20 atoms, 32 k-points, spin-polarised): 2.3 min and 8.9 min (256-point k-mesh for the non-self-consistent bands) on 4 vCPUs (Intel Xeon).", "Together these used 48 vCPU-minutes."]}}